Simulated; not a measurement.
{"material": "amorphous Si₈₉Ba₁₁ oxynitride with 75% N", "family": "silicate glasses and oxynitrides", "design": {"base": "Si", "second": "Ba", "second_percent": 11, "third": null, "third_percent": 0, "fourth": null, "fourth_percent": 0, "nitrogen": 75}, "nominal_atomic_percent": {"Ba": 4.63, "N": 43.42, "O": 14.47, "Si": 37.48}, "method": "One cell of this glass, which learned potentials quenched from the melt and DFT then relaxed. One cell's values scatter about the glass's. Springs kept the hot anions from pairing. So fast a quench leaves more disorder than a real glass has, and the composition may really crystallise or unmix. VASP then calculated the cells in r²SCAN+rVV10 at one k-point, without spin. A cell counts as relaxed if no force is over 0.15 eV/Å. A learned potential proposes how the ions follow a strain or a field, and directions in which it slides are pinned. That can leave one cell's modulus a fifth too high. The moduli are Voigt's averages, an upper bound. Neighbours are counted within 1.32 times the cation's usual distance to its three nearest anions, and their means are over the cations. The mean bond length averages each kind of bond's median. The formation energy is from the elements' crystals and molecules, whose runs had their own cutoff and k-meshes, with no correction. The electrons' responses are plain r²SCAN's. The spectrum is of independent electrons on a finer mesh, with the empty bands raised by HSE06's shift. Tauc's line is fitted where α is 30,000 to 200,000 per cm, and no gap is given where it ends well below the cells' lowest transitions. The index is at 633 nm, from ε∞ in a finite field, with that spectrum's dispersion.", "check_against_measurements": {"summary": "Against measurements on dense films and bulk glasses of oxides and oxynitrides, this method's mean error, and its root-mean-square error in a change, were: density 1% low and 5% (45 cases); Young's modulus 18% low and 21% (29 cases); index 1% high and 3% (34 cases); dielectric constant κ 3% low and 37% (76 cases); Tauc gap 13% low and 23% (31 cases, and 1 with no value). Over amorphous materials of all sorts, they were 1% high and 2% for 50 bond lengths, and 1% high and 13% for 53 coordination numbers. No formation energy or thermal conductivity was compared.", "properties": {"density": {"bar": "met", "least_change_taken_as_resolved": "12%"}, "Young's modulus": {"bar": "missed, with an error in a change of 21% (23% among films), against a bar of 11% and 64% for predicting no change", "least_change_taken_as_resolved": "26%"}, "refractive index": {"bar": "missed, with an error in a change of 4.1% among films, against a bar of 3.5% and 19% for predicting no change", "least_change_taken_as_resolved": "7%"}, "dielectric constant κ": {"bar": "missed, with an error in a change of 37% (45% among films), against a bar of 15% and 90% for predicting no change", "least_change_taken_as_resolved": "57%"}, "Tauc gap": {"bar": "missed, with an error in a change of 23%, against a bar of 9% and 39% for predicting no change", "least_change_taken_as_resolved": "26%"}, "mean bond length": {"bar": "missed, with an error in a change of 2.7% among films, against a bar of 2% and 22% for predicting no change", "least_change_taken_as_resolved": "4%"}, "mean coordination number": {"bar": "missed, with an error in a change of 13% (15% among films), against a bar of 10% and 69% for predicting no change", "least_change_taken_as_resolved": "17%"}}}, "atoms_in_the_cell": {"Ba": 5, "N": 44, "O": 15, "Si": 38}, "density_g_per_cm3": 3.451, "youngs_modulus_gpa": 181.075, "mean_coordination": 4.512, "mean_bond_length_angstrom": 1.966, "formation_energy_ev_per_atom": -1.573, "static_dielectric_constant": 8.752, "refractive_index": 1.934, "tauc_gap_ev": 4.823, "bulk_modulus_gpa": 121.922, "shear_modulus_gpa": 72.287, "electronic_dielectric_constant": 3.642, "hse06_gap_between_levels_at_gamma_ev": 4.497, "failures": [], "structure_from_the_learned_potential": {"cubic_cell_side_angstrom": 10.784, "positions_angstrom": {"Ba": [[1.872, 4.636, 9.86], [6.45, 0.835, 4.628], [0.888, 6.631, 6.406], [4.346, 8.854, 5.808], [0.584, 9.169, 3.375]], "N": [[2.512, 0.36, 2.496], [6.141, 2.137, 7.479], [8.31, 8.659, 8.67], [8.504, 2.963, 5.106], [0.387, 4.242, 7.673], [9.531, 4.633, 2.924], [6.542, 4.455, 9.36], [3.71, 0.569, 4.982], [3.529, 0.975, 10.62], [7.148, 8.928, 0.706], [10.663, 10.192, 9.048], [8.018, 0.434, 6.852], [4.107, 3.183, 9.098], [4.239, 8.294, 1.189], [3.983, 6.149, 7.556], [2.956, 2.934, 3.671], [6.555, 4.73, 6.67], [9.009, 0.364, 0.451], [7.572, 5.628, 4.285], [1.871, 2.412, 6.116], [5.412, 2.92, 0.653], [3.722, 1.122, 7.676], [1.445, 2.066, 8.956], [10.499, 5.821, 0.535], [10.193, 9.279, 6.765], [1.375, 3.897, 1.674], [4.5, 5.738, 10.551], [5.916, 0.134, 1.25], [10.46, 1.438, 6.94], [7.387, 8.473, 5.976], [3.322, 5.782, 2.457], [6.565, 0.72, 9.749], [6.079, 9.118, 3.433], [8.555, 3.14, 7.768], [8.9, 5.484, 8.983], [2.159, 5.037, 4.597], [6.208, 7.177, 8.705], [1.701, 9.725, 0.262], [8.43, 7.632, 2.801], [4.826, 6.149, 4.854], [4.169, 3.717, 6.215], [9.62, 3.472, 0.446], [10.01, 8.561, 0.589], [7.888, 6.269, 0.297]], "O": [[10.328, 6.856, 4.33], [3.588, 8.118, 9.389], [5.835, 6.491, 2.24], [4.96, 1.718, 2.928], [9.808, 1.977, 2.647], [0.107, 7.511, 9.056], [7.408, 2.632, 2.63], [2.544, 7.728, 4.443], [9.159, 5.349, 6.362], [1.838, 7.215, 0.275], [1.724, 10.484, 6.744], [5.538, 4.183, 3.225], [5.986, 9.829, 7.761], [0.508, 0.983, 0.633], [8.7, 9.847, 4.462]], "Si": [[9.799, 1.809, 0.981], [4.887, 5.285, 6.406], [7.891, 4.636, 5.621], [2.242, 0.425, 0.896], [2.882, 8.501, 0.065], [8.83, 3.091, 3.374], [10.637, 4.444, 1.603], [2.393, 4.323, 2.886], [0.232, 7.324, 10.727], [4.515, 2.622, 7.483], [9.911, 8.762, 8.465], [0.245, 10.695, 7.449], [7.551, 8.608, 4.044], [9.122, 5.071, 10.631], [2.739, 0.926, 6.282], [5.727, 9.241, 1.746], [6.964, 8.432, 7.774], [7.364, 10.586, 0.254], [4.433, 6.539, 1.365], [3.424, 1.317, 3.48], [5.111, 4.086, 10.192], [7.298, 6.066, 9.447], [8.905, 1.941, 6.596], [5.829, 2.921, 2.294], [6.675, 0.55, 8.042], [5.242, 1.207, 0.119], [3.029, 1.714, 9.156], [8.35, 7.805, 1.064], [6.938, 3.595, 7.935], [5.984, 5.679, 3.644], [9.559, 4.539, 7.752], [0.85, 2.633, 7.485], [8.634, 9.676, 6.153], [10.601, 10.217, 10.76], [9.084, 6.207, 3.574], [2.764, 3.542, 5.24], [3.214, 6.311, 4.106], [4.53, 6.801, 8.995]]}}, "structure_relaxed_by_dft": {"cubic_cell_side_angstrom": 10.789, "positions_angstrom": {"Ba": [[1.877, 4.649, 9.853], [6.436, 0.83, 4.638], [0.881, 6.646, 6.399], [4.379, 8.846, 5.823], [0.603, 9.179, 3.367]], "N": [[2.502, 0.367, 2.488], [6.148, 2.139, 7.476], [8.32, 8.655, 8.697], [8.503, 2.964, 5.102], [0.395, 4.246, 7.669], [9.542, 4.628, 2.923], [6.543, 4.457, 9.36], [3.707, 0.557, 4.976], [3.523, 0.983, 10.625], [7.157, 8.937, 0.726], [10.665, 10.193, 9.054], [8.018, 0.437, 6.857], [4.11, 3.182, 9.105], [4.244, 8.299, 1.192], [3.979, 6.168, 7.55], [2.943, 2.929, 3.68], [6.554, 4.732, 6.671], [9.007, 0.369, 0.441], [7.575, 5.637, 4.284], [1.869, 2.397, 6.118], [5.407, 2.928, 0.656], [3.725, 1.12, 7.677], [1.444, 2.065, 8.959], [10.516, 5.821, 0.529], [10.194, 9.28, 6.77], [1.391, 3.901, 1.669], [4.504, 5.746, 10.553], [5.908, 0.129, 1.254], [10.461, 1.434, 6.945], [7.4, 8.475, 5.989], [3.315, 5.8, 2.465], [6.563, 0.72, 9.76], [6.086, 9.117, 3.444], [8.565, 3.142, 7.762], [8.902, 5.482, 8.979], [2.166, 5.038, 4.602], [6.207, 7.179, 8.704], [1.706, 9.735, 0.256], [8.433, 7.627, 2.81], [4.831, 6.151, 4.857], [4.158, 3.729, 6.233], [9.641, 3.477, 0.437], [10.013, 8.567, 0.592], [7.905, 6.279, 0.292]], "O": [[10.356, 6.852, 4.312], [3.591, 8.128, 9.397], [5.837, 6.488, 2.233], [4.954, 1.715, 2.93], [9.811, 1.975, 2.638], [0.108, 7.506, 9.064], [7.407, 2.625, 2.631], [2.558, 7.742, 4.465], [9.169, 5.346, 6.353], [1.84, 7.222, 0.279], [1.723, 10.481, 6.758], [5.538, 4.184, 3.229], [5.996, 9.837, 7.768], [0.505, 0.978, 0.636], [8.7, 9.867, 4.465]], "Si": [[9.8, 1.81, 0.97], [4.89, 5.291, 6.409], [7.889, 4.638, 5.617], [2.23, 0.434, 0.888], [2.885, 8.511, 0.071], [8.832, 3.09, 3.37], [10.654, 4.442, 1.601], [2.393, 4.329, 2.899], [0.232, 7.331, 10.74], [4.519, 2.622, 7.487], [9.918, 8.762, 8.472], [0.24, 10.699, 7.459], [7.565, 8.609, 4.045], [9.135, 5.081, 10.63], [2.741, 0.914, 6.283], [5.727, 9.243, 1.755], [6.978, 8.437, 7.795], [7.359, 10.591, 0.259], [4.429, 6.544, 1.368], [3.412, 1.316, 3.478], [5.118, 4.089, 10.194], [7.299, 6.067, 9.453], [8.909, 1.944, 6.589], [5.823, 2.922, 2.297], [6.678, 0.559, 8.055], [5.234, 1.209, 0.126], [3.031, 1.714, 9.158], [8.36, 7.813, 1.071], [6.949, 3.598, 7.935], [5.987, 5.683, 3.644], [9.569, 4.541, 7.751], [0.849, 2.631, 7.487], [8.641, 9.687, 6.155], [10.599, 10.219, 10.767], [9.097, 6.202, 3.576], [2.76, 3.538, 5.25], [3.219, 6.317, 4.118], [4.529, 6.807, 8.999]]}}, "run_times": ["melt and quench on the learned potential PET-MAD-S 1.6 (with VASP's single points, to correct its pressure), 6 runs (100 to 102 atoms): 3,516 to 5,171 s each on 4 vCPUs (AMD EPYC, Intel Xeon).", "r²SCAN+rVV10 relaxation in VASP, 6 runs (100 to 102 atoms): 216 to 1,214 s each on 16 vCPUs (AMD EPYC, Intel Xeon).", "r²SCAN response to a field in VASP, 4 runs (100 to 102 atoms): 518 to 719 s each on 16 vCPUs (AMD EPYC, Intel Xeon).", "r²SCAN+rVV10 force constants in VASP, 4 runs (100 to 102 atoms): 513 to 647 s each on 16 vCPUs (AMD EPYC, Intel Xeon).", "r²SCAN+rVV10 elastic constants in VASP, 6 runs (100 to 102 atoms): 502 to 911 s each on 16 vCPUs (AMD EPYC, Intel Xeon).", "HSE06 levels in VASP, 4 runs (100 to 102 atoms): 113 to 181 s each on 16 vCPUs (AMD EPYC, Intel Xeon).", "r²SCAN optical spectrum in VASP, 4 runs (100 to 102 atoms): 324 to 770 s each on 16 vCPUs (AMD EPYC, Intel Xeon)."]}